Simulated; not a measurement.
{"formula": "Ba2AgCuSe2F2", "space_group": "P-4m2", "property": "band gap under pressure", "method": {"name": "r²SCAN, from cells of slightly less and more volume with the shape and atoms relaxed, at 0 K", "program": "dft", "known_error": "In our tests of r²SCAN on nine mostly stiff crystals without moments, the gap's dE/d ln V was on average 1.0 eV from the measured one and its dE/dP 7 meV per GPa, though a soft crystal's error per GPa can be many times that."}, "notes": ["The remaining notes are on the crystal's structure and ground state.", "r²SCAN puts Cu's and Ag's filled d levels too high, so such a compound's gap is typically 0.6 to 1.1 eV too narrow, and can close."], "caution": "Some of these results are doubtful; see the notes after them.", "structure": {"cell": {"a": 4.302, "c": 9.312}, "sites": [["Ag", "1a", 0, 0, 0], ["Ba", "2g", 0, 0.5, 0.3354], ["Cu", "1b", 0.5, 0.5, 0], ["Se", "2g", 0, 0.5, 0.8316], ["F", "1c", 0.5, 0.5, 0.5], ["F", "1d", 0, 0, 0.5]], "relaxed_in": "r²SCAN", "starting_structure": "a calculated one from the Open Quantum Materials Database"}, "values": {"gap_slope_with_pressure_meV_per_GPa": 66.5, "gap_slope_with_log_volume_eV": -3.68, "least_direct_gap_slope_with_log_volume_eV": -3.68, "hydrostatic_bulk_modulus_GPa": 55.3}, "ground_state": {"method": "r²SCAN", "program": "dft", "energy_above_hull_meV_per_atom": 27, "band_gap_eV": 1.73, "magnetic_order": "none"}, "notes_on_the_results": {"notes": ["With 2% less and more volume (steps of 0.02 in ln V), and the shape and atoms relaxed, the pressure changes by +1.16 and −1.05 GPa, which is a bulk modulus of 55.3 GPa. Each 1% of volume changes a by 0.26% and c by 0.48%.", "The r²SCAN gap changes by +73 meV when squeezed and by −74 meV when stretched, so dE/d ln V is −3.68 eV and dE/dP is 66.5 meV per GPa.", "The gap stays direct, so the least direct gap has nearly the same slope.", "Its elastic constants didn't settle whether the structure is mechanically stable, and these results are for it with its symmetry kept."]}, "run_times": {"this_property": ["r²SCAN relaxation in a fixed cell, 7 runs (8 atoms, 216 k-points): from 18 s (1 step) to 39 s (3 steps) on 4 vCPUs (AMD EPYC), summing to 3.1 min.", "r²SCAN single point with band energies, 3 runs (8 atoms, 64 k-points, bands at 30 k-points): 14 to 18 s each on 4 vCPUs (AMD EPYC), summing to 47 s.", "Together these used 16 vCPU-minutes."]}}